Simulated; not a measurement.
{"formula": "BiVO3F", "space_group": "P2_1/c", "property": "band gap", "method": {"name": "HSE06, without phonons or spin–orbit coupling, but for the values that name the coupling", "program": "dft", "known_error": "In our tests on seven magnetic oxides of Ti or V, HSE06's gap was 0.9 to 2.2 eV wider than the measured one."}, "notes": ["The least direct gap is taken within one spin.", "HSE06's band edges were sought on its k-mesh, at points where the ground state's bands lie at or near their edges, and where its own levels pointed to a narrower gap. So a place that symmetry doesn't fix is usually taken from those bands, and is only rough.", "Excitations within a partly filled d shell can absorb light far below this gap.", "That is with the moments along c, and is only an estimate, since a magnet's band edges may be other states in the two methods.", "Coordinates of k are in the reciprocal axes of the conventional cell.", "The remaining notes are on the crystal's structure and ground state.", "r²SCAN+U can choose the wrong magnetic order, or give one to a crystal that really has none.", "A U can give moments to a compound with one d electron that really has none, as it does the metal SrVO₃, and VO₂, whose ions really pair."], "caution": "The crystal's structure or ground state is in some doubt; see the notes after the results.", "structure": {"cell": {"a": 5.285, "b": 4.962, "c": 13.217, "beta": 107.32}, "sites": [["Bi", "4e", 0.222, 0.2026, 0.1684], ["V", "4e", 0.3717, 0.2222, 0.428], ["O", "4e", 0.0779, 0.1234, 0.3506], ["O", "4e", 0.3987, 0.0766, 0.5673], ["O", "4e", 0.4611, 0.0987, 0.8079], ["F", "4e", 0.2634, 0.5581, 0.4855]], "relaxed_in": "r²SCAN+U (U = 1 eV on V)", "starting_structure": "a calculated one from the Open Quantum Materials Database"}, "values": {"band_gap_eV": 3.37, "gap_type": "indirect, but nearly direct", "valence_top_at": "zone-boundary point k = (0.5, 0, 0)", "conduction_bottom_at": "near k = (0.25, 0, −0.58)", "least_direct_gap_eV": 3.39, "least_direct_gap_at": "zone-boundary point k = (0.5, 0, 0)", "band_gap_with_spin_orbit_eV": 3.28, "sizes_of_the_largest_moments_within_atomic_spheres_μB": {"V": 0.73}}, "ground_state": {"method": "r²SCAN+U", "program": "dft", "energy_above_hull_meV_per_atom": 3, "band_gap_eV": 1.76, "band_gap_with_spin_orbit_eV": 1.67, "magnetic_order": "ferromagnetic", "kind_of_order_is_decided_in_this_method": false}, "notes_on_the_results": {"notes": ["Both edges belong to the majority spin.", "The gap with spin–orbit coupling is HSE06's, less the 0.09 eV that the coupling takes from the gap in r²SCAN+U on this structure.", "The remaining notes are on the crystal's structure and ground state.", "The magnetic order is undecided, since the lowest states are too close to rank with confidence.", "The gap depends on the order: in r²SCAN+U and on the same k-points, another state, with opposed spins and no net moment, has a gap that is 0.13 eV wider."]}, "run_times": {"this_property": ["HSE06 single point with band energies (24 atoms, 24 k-points, bands at 7 k-points, spin-polarised): 62 s on 16 vCPUs (AMD EPYC)."]}}